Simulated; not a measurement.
{"formula": "Ca4RhAu", "space_group": "P4/mmm", "property": "electric field gradients and quadrupole couplings", "method": {"name": "r²SCAN", "program": "dft", "known_error": "These runs use's own PAW data, which differ from the ground state's."}, "notes": ["The gradients are for atoms at rest. Vzz is the tensor's principal value of largest size. A coupling is the size of eQVzz/h, for the isotope's tabulated quadrupole moment Q (Stone, IAEA, INDC(NDS)-0833, 2021).", "Spin–orbit coupling is left out, which can move the gradients at and beside Au. In our tests it moved some heavy elements' by next to nothing, and Bi's in Bi₂Se₃ by over half."], "caution": "Some of these results are doubtful; see the notes after them.", "values": {"sites": {"Ca": {"Vzz_1e21_V_per_m2": -0.64, "asymmetry": 0.94, "isotope": "43Ca", "quadrupole_coupling_size_MHz": 0.631, "highest_NQR_line_MHz": 0.122}, "Rh": {"Vzz_1e21_V_per_m2": -0.61, "asymmetry": 0.0}, "Au": {"Vzz_1e21_V_per_m2": -1.96, "asymmetry": 0.0, "Vzz_axis": "along c", "isotope": "197Au", "quadrupole_coupling_size_MHz": 26.0, "highest_NQR_line_MHz": 13.0}}}, "structure": {"cell": {"a": 4.943, "c": 7.069}, "sites": [["Ca", "4i", 0, 0.5, 0.2369], ["Rh", "1a", 0, 0, 0], ["Au", "1d", 0.5, 0.5, 0.5]], "relaxed_in": "r²SCAN", "starting_structure": "a calculated one from the Alexandria database"}, "ground_state": {"method": "r²SCAN", "program": "dft", "energy_above_hull_meV_per_atom": 67, "magnetic_order": "none"}, "notes_on_the_results": {"notes": ["By Löwdin's projections in the DFT code, Au's d orbitals hold 9.70 electrons, and dxy + dx²−y² − (dxz + dyz)/2 − dz² is +0.01, with z along the axis of Vzz. These counts move charge from anions to cations, so they compare only between sites with like neighbours, and to about 0.03 electron. A positive imbalance makes Vzz more positive, but uneven p orbitals, which aren't counted, often outweigh it.", "The gradient at Au is less sure than the known error says. Those of linear gold(I) were 11 to 38% too small, and those of square-planar gold(III) up to 1.9 mm/s off, most of all where the measured one is near zero.", "At Ca and Rh, a coarser mesh of k-points may change the gradient by up to a quarter, or by 0.04 × 10²¹ V/m² where it is small.", "Where the asymmetry is near 1, Vzz's sign and axis say little.", "The remaining notes are on the crystal's structure and ground state.", "The crystal lies 67 meV per atom above another structure of this formula, one from Alexandria in space group C2/c."]}, "run_times": {"this_property": ["r²SCAN single point with electric field gradients (6 atoms, 2,268 k-points): 64 s on 4 vCPUs (Intel Xeon).", "r²SCAN single point with electric field gradients on a coarser k-mesh as a check (6 atoms, 1,134 k-points): 22 s on 4 vCPUs (Intel Xeon).", "r²SCAN single point (6 atoms, 490 k-points): 26 s on 4 vCPUs (Intel Xeon).", "Together these used 7.5 vCPU-minutes."]}}